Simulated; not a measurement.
{"formula": "MnGa2O4", "space_group": "C2/m", "property": "magnetic ordering temperature, exchange couplings and magnons", "method": {"name": "r²SCAN linear response, with a classical Monte Carlo", "program": "The DFT code and UppASD 6.0.2"}, "notes": ["The spins are turned slightly, with all the electrons free to relax, and the energy is mapped on E = −Σ J e·e over pairs of unit vectors, so a positive J favours parallel spins.", "The response leaves out the U with which the crystal was relaxed.", "The Curie–Weiss temperature is much rougher than an ordering temperature, and can have the wrong sign where couplings compete.", "A coupling's neighbours are the number of such pairs that an atom of its first site has, on average.", "With the same couplings, quantum spins S would have mean-field and Curie–Weiss temperatures (S + 1)/S times as large as these classical ones.", "The remaining notes are on the crystal's structure and ground state.", "In our tests on oxides of divalent Mn or Ni, the gap in r²SCAN with a U was mostly too narrow, by up to 1.8 eV.", "r²SCAN+U can choose the wrong magnetic order, or give one to a crystal that really has none."], "caution": "Some of these results are doubtful; see the notes after them.", "structure": {"cell": {"a": 11.183, "b": 2.985, "c": 5.005, "beta": 115.3}, "sites": [["Mn", "2a", 0, 0, 0], ["Ga", "4i", 0.2809, 0, 0.286], ["O", "4i", 0.1422, 0, 0.4578], ["O", "4i", 0.3522, 0, 0.0039]], "relaxed_in": "r²SCAN+U (U = 1.7 eV on Mn)", "starting_structure": "a calculated one from the Alexandria database"}, "values": {"neel_temperature_K": null, "mean_field_temperature_K": 149, "curie_weiss_temperature_K": -192, "model_keeps_the_order": true, "magnon_bandwidth_meV": 16, "fastest_magnon_speed_km_per_s": 7.6, "mean_spins_with_what_they_induce_μB": {"Mn": 4.97}, "chief_couplings": [{"pair": "Mn–Mn", "distance_Å": 2.98, "neighbours": 2, "spins": "opposed", "J_meV": -18.8}, {"pair": "Mn–Mn", "distance_Å": 5.79, "neighbours": 4, "spins": "half opposed", "J_meV": -0.7}, {"pair": "Mn–Mn", "distance_Å": 5.83, "neighbours": 4, "spins": "opposed", "J_meV": -0.26}, {"pair": "Mn–Mn", "distance_Å": 5.88, "neighbours": 4, "spins": "half opposed", "J_meV": -1.2}, {"pair": "Mn–Mn", "distance_Å": 7.16, "neighbours": 4, "spins": "half opposed", "J_meV": -0.8}]}, "measured": ["Measured on MnGa2O4 (cubic, Fd-3m): Curie-Weiss temperature -154 K.", "Measured on MnGa2O4 (spinel, Fd-3m): Curie-Weiss temperature -128 K (by extrapolation, magnetic susceptibility)."], "ground_state": {"method": "r²SCAN+U", "program": "dft", "energy_above_hull_meV_per_atom": 97, "magnetic_order": "antiferromagnetic"}, "notes_on_the_results": {"notes": ["In this calculation it is an insulator.", "All of one atom's couplings add up to: Mn +38.5 meV. In such a sum each counts as positive where it favours this order. The model fades them out between 7 and 14 Å, and each sum is of the faded ones, though the chief couplings are given whole. In the model, parallel spins lie 44 meV per spin above this order, with the structure held.", "This order isn't quite stable in the model, but cooling it in UppASD finds nothing that is lower by a thousandth of its energy.", "In a classical Monte Carlo (UppASD) it orders at 22 K, against 149 K in mean field. In one direction the order has next to no stiffness, so the Monte Carlo's figure depends much on the shape of the sample that was simulated, and isn't given as a value.", "The magnons are from linear spin-wave theory without anisotropy. The long waves' speed in the slowest direction couldn't be settled.", "The response is on a k-mesh of 140 points, with a smearing of 0.05 eV.", "For Cr, Mn, Fe and Ni, r²SCAN's couplings are usually too strong (judging by Alaei et al., arXiv:2504.15764). Classical spins order too low, which partly hides that in the temperature.", "The remaining notes are on the crystal's structure and ground state.", "The crystal lies 97 meV per atom above another structure of this formula, one built by analogy with a form of CoGa₂O₄, in space group Fd-3m."]}, "run_times": {"this_property": ["r²SCAN single point (14 atoms, 120 k-points, spin-polarised, light settings): 10 s on 16 vCPUs (Intel Xeon).", "r²SCAN single point with exchange couplings (14 atoms, 140 k-points, spin-polarised): 3.8 min on 16 vCPUs (Intel Xeon).", "UppASD, classical Heisenberg Monte Carlo temperature scan with the model's ground state and spin waves (2 spins and 146 couplings per cell, supercells of some thousands of spins): 3.1 min on 2 vCPUs (AMD EPYC).", "Together these used 70 vCPU-minutes."]}}